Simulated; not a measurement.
{"material": "amorphous Ga₂₈Se₇₂", "nominal_atomic_percent": {"Ga": 28.0, "Se": 72.0}, "how_its_cells_were_made": "A learned potential (a NEP) cooled 6 melts of about 100 atoms (starting temperature 1200 K) at 0.7 K/ps, under 0.3 GPa, and another, PET-MAD, annealed them. VASP, in r²SCAN+rVV10 without spin, then relaxed each glass's atoms and volume at 0 K. The melts were cooled under a load, which was chosen to bring six trial glasses near their measured densities. So fast a quench leaves more disorder than a real glass has, and the composition may really crystallise or unmix.", "cell": "Number 3 of 6. One cell's values scatter about the glass's.", "atoms_in_the_cell": {"Ga": 28, "Se": 72}, "structure": {"method": "A learned potential's quench, last relaxed in r²SCAN+rVV10 by our DFT code.", "cubic_cell_side_angstrom": 14.056, "positions_angstrom": {"Ga": [[13.07, 7.95, 1.74], [12.04, 6.33, 4.58], [2.98, 13.42, 12.45], [9.04, 13.8, 8.44], [2.15, 6.51, 0.13], [13.32, 13.89, 5.43], [5.4, 5.16, 1.46], [12.39, 9.04, 10.17], [7.03, 4.55, 12.85], [6.26, 1.17, 13.55], [12.75, 11.17, 2.97], [11.57, 5.77, 10.88], [6.84, 12.17, 6.76], [13.6, 11.91, 12.71], [9.84, 2.32, 12.86], [10.46, 7.01, 7.4], [4.86, 8.93, 4.4], [9.9, 11.71, 11.6], [2.19, 11.41, 4.09], [13.42, 4.33, 7.42], [8.67, 8.04, 10.52], [1.63, 10.78, 0.69], [13.67, 4.19, 3.31], [6.73, 10.98, 9.57], [7.26, 6.52, 4.94], [8.1, 1.07, 5.11], [8.25, 2.97, 2.29], [12.69, 4.33, 0.11]], "Se": [[13.35, 0.05, 11.56], [4.26, 8.77, 8.78], [3.41, 4.43, 9.23], [0.84, 8.71, 7.76], [1.92, 3.22, 3.59], [3.59, 6.38, 12.24], [9.77, 2.22, 3.92], [10.42, 5.82, 2.87], [8.99, 4.09, 0.28], [7.33, 4.62, 10.49], [1.01, 4.44, 0.16], [2.22, 7.85, 9.48], [3.85, 1.26, 7.59], [5.19, 12.54, 5.02], [9.38, 12.79, 13.7], [13.73, 10.47, 8.78], [0.73, 8.52, 0.13], [7.06, 10.06, 1.08], [7.44, 2.56, 6.93], [12.28, 3.99, 5.32], [8.99, 13.06, 6.05], [1.9, 0.28, 10.4], [8.09, 8.12, 0.73], [7.11, 9.92, 7.47], [11.85, 10.29, 12.27], [11.03, 0.39, 13.78], [1.27, 5.66, 6.69], [2.13, 0.79, 0.1], [3.76, 10.66, 5.82], [6.73, 6.81, 9.8], [2.43, 3.82, 5.86], [11.74, 13.09, 3.94], [7.03, 10.06, 3.74], [12.43, 0.89, 7.31], [7.93, 10.23, 11.53], [9.18, 2.16, 8.38], [5.09, 3.35, 13.8], [6.23, 6.78, 13.83], [5.3, 13.19, 12.7], [11.35, 9.49, 2.16], [5.0, 2.68, 9.09], [5.07, 6.96, 5.65], [0.13, 6.56, 3.42], [3.71, 8.65, 2.3], [8.94, 5.52, 6.27], [10.23, 8.91, 8.9], [3.47, 11.44, 2.05], [0.58, 1.08, 3.46], [3.31, 13.35, 8.78], [0.45, 1.71, 12.82], [12.5, 2.71, 1.86], [7.85, 1.65, 11.75], [13.54, 7.1, 10.98], [11.88, 3.54, 11.99], [1.87, 11.21, 12.34], [8.51, 8.31, 3.96], [0.05, 2.21, 8.3], [4.41, 10.63, 10.19], [7.41, 0.67, 1.68], [6.61, 4.44, 3.37], [11.46, 6.35, 0.79], [2.52, 4.42, 11.38], [9.85, 6.82, 12.12], [11.95, 8.16, 5.99], [6.72, 13.34, 8.99], [3.35, 6.16, 2.28], [0.32, 10.06, 4.28], [13.86, 12.32, 1.05], [10.78, 12.8, 9.7], [11.35, 5.02, 8.59], [1.7, 13.72, 5.1], [6.08, 0.78, 3.7]]}}, "density": {"method": "The volume that VASP's r²SCAN+rVV10 gave after the learned potential's quench.", "known_error": "It was about 4% under the measured density in 32 chalcogenide glasses and films.", "g_per_cm3": 4.57}, "thermal_conductivity": {"method": "Calculated by the harmonic theory of Allen and Feldman, in r²SCAN+rVV10 without spin, by our plane-wave PAW DFT code. That relaxed the cell's atoms again at its volume, to 0.003 eV/Å, and found its force constants by perturbation theory, at 420 eV and Γ. They were interpolated to 4×4×4 wavevectors. The long-ranged forces of the Born charges are left out in this cell, where the filled and empty levels at that k-point, which may be a defect's, lie within 0.5 eV, and the levels there are smeared by 0.05 eV. A mode's diffusivity sums its couplings to the others by the heat flux, and we gave that sum's delta function a Gaussian's standard deviation of 0.41 meV, which is four spacings of the lower half of the modes. The modes have Bose–Einstein statistics, and the structure is frozen at every temperature. Anharmonicity, the long free paths of sound waves, any electrons' heat and a film's interfaces are left out.", "known_error": "It usually reads low, and it failed its check on changes. For about 35 chalcogenide glasses and films at room temperature, it gave a median of about 0.75 of the measured value, and 0.6 to 1.15 for eight in ten. Most bulk selenides read about 0.7, as did Ge₂Sb₂Te₅, the best-measured film, while one laboratory's films and two Te-rich glasses mostly read high. It followed the changes among bulk Ge–Ga–Se glasses, but among like tellurides it did worse than assuming none. Other temperatures are unchecked, and many such glasses soften or crystallise below 600 K.", "cautions": ["Some of these results are doubtful; see the notes after them."], "at_300_k_w_per_m_k": 0.179, "along_x_y_and_z_at_300_k_w_per_m_k": [0.172, 0.192, 0.173], "by_temperature_w_per_m_k": {"100 K": 0.158, "150 K": 0.17, "200 K": 0.175, "250 K": 0.177, "300 K": 0.179, "400 K": 0.18, "500 K": 0.181, "600 K": 0.181}, "notes_on_the_results": {"cautions": ["In this cell, some interpolated modes away from Γ are imaginary, and are left out."]}}, "run_times": ["r²SCAN+rVV10 relaxation, perturbation theory and Allen–Feldman sums in our DFT code (100 atoms): 3,431 s on 16 vCPUs (AMD EPYC)."]}